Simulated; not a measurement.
{"formula": "Sc2FePd", "space_group": "P4/mmm", "property": "magnetic moments under pressure", "method": {"name": "r²SCAN, from cells of slightly less and more volume with the shape and atoms relaxed, at 0 K", "program": "dft", "known_error": "In our tests of r²SCAN on three strongly magnetic metals, the net moment's fall with pressure was within 12% of the measured one in two of them, but three times too small in YFe₂, and in 29 crystals whose d ln m/d ln V was 1 or more, another meta-GGA found no magnetic order in half, and typically differed by a factor of two in the rest."}, "notes": ["The remaining notes are on the crystal's structure and ground state.", "r²SCAN puts the magnetic metals Cr, Fe and Co too low in energy beside many of their compounds, so one that has been made can seem unstable, most of all where that element is among its competing phases.", "r²SCAN can give a metal moments that are too large, or that the real one lacks, and can choose the wrong order."], "caution": "Some of these results are doubtful; see the notes after them.", "structure": {"cell": {"a": 3.227, "c": 6.557}, "sites": [["Sc", "2g", 0, 0, 0.2399], ["Fe", "1c", 0.5, 0.5, 0], ["Pd", "1d", 0.5, 0.5, 0.5]], "relaxed_in": "r²SCAN", "starting_structure": "a calculated one from the Alexandria database"}, "values": {"log_moment_slope_with_log_volume": null, "hydrostatic_bulk_modulus_GPa": null}, "ground_state": {"method": "r²SCAN", "program": "dft", "energy_above_hull_meV_per_atom": 100, "magnetic_order": "ferromagnetic"}, "notes_on_the_results": {"notes": ["Under pressure the cell shears or folds, by up to 10.1%, so no slope is given.", "Its elastic constants didn't settle whether the structure is mechanically stable, and these results are for it with its symmetry kept."]}, "run_times": {"this_property": ["r²SCAN relaxation in a fixed cell, 5 runs (4 atoms, 3,072 k-points, spin-polarised): from 12 s (1 step) to 21 s (4 steps) on 16 vCPUs (AMD EPYC), summing to 79 s."]}}